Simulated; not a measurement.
{"material": "Ca(001) on Al-ended Ti₂AlN(0001) (211 MAX structure)", "family": "metal films on conducting carbides and nitrides", "design": {"metal": "Ca(001)", "substrate": "Ti2AlN(0001):Al"}, "interface": "Ca(001) on Al-ended Ti₂AlN(0001) (211 MAX structure)", "metal_structure": "fcc", "model": "A clean film on a clean face, at 0 K. It is strained to a common cell with at least six of its atoms to a layer, and never to a smaller one or a multiple of that, even where the two lattices match, so it usually meets the face at many different sites. The work of adhesion is the work to part them, or twice the metal's surface energy if that is less. The contact angle follows from it by the Young–Dupré equation.", "method": "r²SCAN+rVV10 with PAW at 450 eV, in the DFT code. The learned potential PET-MAD searched for the face's reconstruction and the film's placing, and DFT relaxed the lowest that it found, with the ceramic's lower half held and the film's outer layers rigid. There is no dipole correction. Each material's crystal and surface energy, and an insulator's band edges, were calculated once beforehand, and aren't among this design's timed runs.", "check_against_measurements": {"summary": "The work of adhesion was compared with published wetting, mostly read at second hand (Samsonov 1980, Xiao 1996, Nicholas 1998, Frage 2002, and others). Nearly all is of liquid drops, whose works were divided by 0.78, the median ratio of the liquids' measured tensions to the calculated surface energies. Only six pairs on these crystals were scored, too few for a verdict. Changes between Ag, Cu, Co and Ni on TiN were 0.89 J/m² off, against 1.68 for predicting none. The one change of substrate was 2.7 J/m² off, against a single doubtful angle for Co on ZrN, so the least change is supported only for a change of metal. On TiN and TiC, Ag, Cu, Co and Sn came out 0.5 to 1.2 J/m² too high. Pairs that reacted in the laboratory or were disputed were left out, though some are allowed here, such as Co on TiC. The angle was not scored, and the height is unchecked. Those six are all on the rock salt structure. Two that were found later, Cu on Mo₂C and Ag on Ti₂SnC, were missed by 0.1 and 0.2 J/m². The second was calculated to wet fully, so its value is just twice silver's surface energy. The other structures are unchecked, as are films of Sb, Bi and compounds.", "properties": {"work of adhesion": {"bar": "missed, with an error in a change of 1.30 J/m² where at most 0.45 was allowed, on 4 independent changes where 8 were needed", "least_change_taken_as_resolved": "1.5 J/m²"}}}, "warnings": ["This face's ending names its highest atoms, or an ionic crystal's highest cation, which needn't make up its whole outer plane."], "work_of_adhesion_J_per_m2": 1.1, "work_to_part_J_per_m2": 1.47, "work_to_part_before_sides_relax_J_per_m2": 1.58, "work_to_part_by_PET_MAD_J_per_m2": 1.39, "given_back_as_sides_relax_J_per_m2": {"film": 0.03, "ceramic": 0.09}, "contact_angle_degrees": 0, "metal_surface_energy_J_per_m2": 0.55, "ceramic_surface_energy_mean_of_both_faces_J_per_m2": 2.55, "first_layer_above_highest_ceramic_atom_angstrom": 2.49, "first_layer_to_nearest_ceramic_atom": {"Ca–Al": {"least_angstrom": 3.0, "mean_angstrom": 3.07, "film_atoms": 6, "film_atoms_near_the_least": 6, "near_means_within_angstrom": 0.35}, "Ca–Ti": {"least_angstrom": 4.97, "mean_angstrom": 5.08, "film_atoms": 6, "film_atoms_near_the_least": 6, "near_means_within_angstrom": 0.35}, "Ca–N": {"least_angstrom": 6.11, "mean_angstrom": 6.24, "film_atoms": 6, "film_atoms_near_the_least": 6, "near_means_within_angstrom": 0.35}}, "in_the_top_angstrom_of_a_cell_of_the_bare_face": "1 Al", "area_angstrom2": 91.7, "film_principal_strains": [0.0313, -0.0369], "angle_as_laid_between_film_shortest_in_plane_bond_and_face_shortest_repeat_degrees": 0.0, "k_mesh": [3, 3, 1], "crystals": ["Ti₂AlN is indexed in P63/mmc, with a = 2.971 Å, c = 13.601 Å, as DFT relaxed it. It started from the Materials Project's entry mp-4978, which PET-MAD relaxed first."], "structure_relaxed_by_PET_MAD": {"cell_angstrom": [[-4.456, 7.719, 0.0], [-7.427, -7.719, 0.0], [0.0, 0.0, 33.609]], "elements": ["Al", "Al", "Al", "Al", "Al", "Al", "Al", "Al", "Al", "Al", "Al", "Al", "Ti", "Ti", "Ti", "Ti", "Ti", "Ti", "Ti", "Ti", "Ti", "Ti", "Ti", "Ti", "N", "N", "N", "N", "N", "N", "N", "N", "N", "N", "N", "N", "Ti", "Ti", "Ti", "Ti", "Ti", "Ti", "Ti", "Ti", "Ti", "Ti", "Ti", "Ti", "Al", "Al", "Al", "Al", "Al", "Al", "Al", "Al", "Al", "Al", "Al", "Al", "Ti", "Ti", "Ti", "Ti", "Ti", "Ti", "Ti", "Ti", "Ti", "Ti", "Ti", "Ti", "N", "N", "N", "N", "N", "N", "N", "N", "N", "N", "N", "N", "Ti", "Ti", "Ti", "Ti", "Ti", "Ti", "Ti", "Ti", "Ti", "Ti", "Ti", "Ti", "Ca", "Ca", "Ca", "Ca", "Ca", "Ca", "Ca", "Ca", "Ca", "Ca", "Ca", "Ca", "Ca", "Ca", "Ca", "Ca", "Ca", "Ca", "Ca", "Ca", "Ca", "Ca", "Ca", "Ca"], "positions_angstrom": [[-8.989, -1.693, 16.859], [-7.437, 0.856, 16.873], [-5.893, 3.384, 16.868], [-7.461, -4.103, 16.706], [-5.894, -1.711, 16.873], [-4.448, 0.818, 16.918], [-2.88, 3.473, 16.752], [-10.395, 0.892, 16.976], [-4.56, -4.248, 16.809], [-2.916, -1.816, 16.768], [-1.486, 0.84, 17.056], [-4.47, 5.897, 16.743], [-7.428, -0.865, 14.634], [-5.936, 1.699, 14.614], [-4.46, 4.275, 14.579], [-5.938, -3.417, 14.57], [-4.452, -0.866, 14.618], [-2.964, 1.703, 14.625], [-8.925, -3.409, 14.557], [-8.922, 1.71, 14.62], [-7.42, 4.269, 14.597], [-1.485, -0.855, 14.614], [-7.436, -5.998, 14.641], [-10.404, -0.848, 14.617], [-8.913, -0.001, 13.443], [-7.428, 2.561, 13.436], [-5.943, 5.146, 13.424], [-7.429, -2.568, 13.412], [-5.943, -0.008, 13.442], [-4.453, 2.561, 13.432], [-10.409, -2.565, 13.411], [-5.948, -5.146, 13.437], [-4.448, -2.574, 13.422], [-2.972, -0.006, 13.44], [-8.914, -5.144, 13.432], [-7.429, -7.716, 13.444], [-8.915, -1.706, 12.26], [-7.43, 0.851, 12.275], [-5.944, 3.419, 12.264], [-7.428, -4.297, 12.259], [-5.942, -1.712, 12.263], [-4.456, 0.851, 12.274], [-2.975, 3.42, 12.258], [-10.404, 0.858, 12.278], [-4.455, -4.298, 12.264], [-2.971, -1.718, 12.265], [-1.486, 0.857, 12.278], [-4.46, 6.006, 12.263], [-7.427, -0.858, 10.035], [-5.942, 1.715, 10.035], [-4.456, 4.288, 10.035], [-5.942, -3.431, 10.035], [-4.456, -0.858, 10.035], [-2.971, 1.715, 10.035], [-8.913, -3.431, 10.035], [-8.913, 1.715, 10.035], [-7.427, 4.288, 10.035], [-1.485, -0.858, 10.035], [-7.427, -6.004, 10.035], [-10.398, -0.858, 10.035], [-8.915, -1.714, 7.791], [-7.429, 0.859, 7.791], [-5.944, 3.432, 7.791], [-7.429, -4.287, 7.791], [-5.944, -1.714, 7.791], [-4.458, 0.859, 7.791], [-2.973, 3.432, 7.791], [-10.4, 0.859, 7.791], [-4.458, -4.287, 7.791], [-2.973, -1.714, 7.791], [-1.487, 0.859, 7.791], [-4.458, 6.005, 7.791], [-8.915, 0.002, 6.629], [-7.43, 2.575, 6.629], [-5.944, 5.148, 6.629], [-7.43, -2.571, 6.629], [-5.944, 0.002, 6.629], [-4.459, 2.575, 6.629], [-2.973, 5.148, 6.629], [-5.944, -5.144, 6.629], [-4.459, -2.571, 6.629], [-2.973, 0.002, 6.629], [-1.488, 2.575, 6.629], [-0.002, 0.002, 6.629], [-7.429, -0.856, 5.5], [-5.944, 1.717, 5.5], [-4.458, 4.29, 5.5], [-5.944, -3.429, 5.5], [-4.458, -0.856, 5.5], [-2.973, 1.717, 5.5], [-8.915, -3.429, 5.5], [-8.915, 1.717, 5.5], [-7.429, 4.29, 5.5], [-1.487, -0.856, 5.5], [-7.429, -6.002, 5.5], [-10.4, -0.856, 5.5], [-11.327, -4.996, 19.52], [-15.482, -0.998, 19.57], [-15.148, -4.979, 19.513], [-14.893, -8.715, 19.558], [-19.095, -4.999, 19.526], [-11.414, -0.953, 19.557], [-9.37, -2.994, 22.461], [-13.569, 0.869, 22.48], [-13.334, -3.001, 22.471], [-13.075, -6.854, 22.505], [-17.29, -2.999, 22.479], [-17.026, -6.85, 22.499], [-11.217, -4.928, 25.335], [-15.426, -1.068, 25.335], [-15.178, -4.928, 25.335], [-14.931, -8.787, 25.335], [-19.14, -4.928, 25.335], [-11.465, -1.068, 25.335], [-9.36, -2.998, 28.109], [-13.569, 0.861, 28.109], [-13.322, -2.998, 28.109], [-13.074, -6.857, 28.109], [-17.283, -2.998, 28.109], [-17.035, -6.857, 28.109]]}, "structure_relaxed_by_DFT": {"cell_angstrom": [[-4.456, 7.719, 0.0], [-7.427, -7.719, 0.0], [0.0, 0.0, 33.609]], "elements": ["Al", "Al", "Al", "Al", "Al", "Al", "Al", "Al", "Al", "Al", "Al", "Al", "Ti", "Ti", "Ti", "Ti", "Ti", "Ti", "Ti", "Ti", "Ti", "Ti", "Ti", "Ti", "N", "N", "N", "N", "N", "N", "N", "N", "N", "N", "N", "N", "Ti", "Ti", "Ti", "Ti", "Ti", "Ti", "Ti", "Ti", "Ti", "Ti", "Ti", "Ti", "Al", "Al", "Al", "Al", "Al", "Al", "Al", "Al", "Al", "Al", "Al", "Al", "Ti", "Ti", "Ti", "Ti", "Ti", "Ti", "Ti", "Ti", "Ti", "Ti", "Ti", "Ti", "N", "N", "N", "N", "N", "N", "N", "N", "N", "N", "N", "N", "Ti", "Ti", "Ti", "Ti", "Ti", "Ti", "Ti", "Ti", "Ti", "Ti", "Ti", "Ti", "Ca", "Ca", "Ca", "Ca", "Ca", "Ca", "Ca", "Ca", "Ca", "Ca", "Ca", "Ca", "Ca", "Ca", "Ca", "Ca", "Ca", "Ca", "Ca", "Ca", "Ca", "Ca", "Ca", "Ca"], "positions_angstrom": [[-8.993, -1.722, 16.87], [-7.42, 0.872, 16.877], [-5.884, 3.398, 16.857], [-7.467, -4.11, 16.698], [-5.888, -1.75, 16.891], [-4.483, 0.811, 16.937], [-2.877, 3.484, 16.751], [-10.36, 0.902, 17.013], [-4.57, -4.249, 16.799], [-2.917, -1.824, 16.768], [-1.495, 0.838, 17.082], [-4.481, 5.911, 16.74], [-7.427, -0.862, 14.624], [-5.935, 1.699, 14.599], [-4.459, 4.281, 14.563], [-5.937, -3.415, 14.554], [-4.452, -0.866, 14.607], [-2.97, 1.704, 14.621], [-8.926, -3.405, 14.542], [-8.916, 1.71, 14.608], [-7.42, 4.27, 14.584], [-1.487, -0.854, 14.596], [-7.433, -5.998, 14.642], [-10.403, -0.843, 14.606], [-8.912, 0.001, 13.44], [-7.427, 2.558, 13.433], [-5.944, 5.148, 13.423], [-7.428, -2.562, 13.412], [-5.942, -0.008, 13.439], [-4.451, 2.559, 13.431], [-10.411, -2.557, 13.412], [-5.948, -5.148, 13.438], [-4.445, -2.572, 13.421], [-2.972, -0.001, 13.437], [-8.914, -5.148, 13.438], [-7.429, -7.709, 13.443], [-8.915, -1.703, 12.253], [-7.428, 0.852, 12.268], [-5.942, 3.424, 12.256], [-7.429, -4.295, 12.26], [-5.94, -1.709, 12.255], [-4.453, 0.853, 12.266], [-2.974, 3.424, 12.255], [-10.403, 0.86, 12.271], [-4.454, -4.295, 12.259], [-2.969, -1.714, 12.257], [-1.485, 0.861, 12.271], [-4.46, 6.012, 12.254], [-7.427, -0.858, 10.035], [-5.942, 1.715, 10.035], [-4.456, 4.288, 10.035], [-5.942, -3.431, 10.035], [-4.456, -0.858, 10.035], [-2.971, 1.715, 10.035], [-8.913, -3.431, 10.035], [-8.913, 1.715, 10.035], [-7.427, 4.288, 10.035], [-1.485, -0.858, 10.035], [-7.427, -6.004, 10.035], [-10.398, -0.858, 10.035], [-8.915, -1.714, 7.791], [-7.429, 0.859, 7.791], [-5.944, 3.432, 7.791], [-7.429, -4.287, 7.791], [-5.944, -1.714, 7.791], [-4.458, 0.859, 7.791], [-2.973, 3.432, 7.791], [-10.4, 0.859, 7.791], [-4.458, -4.287, 7.791], [-2.973, -1.714, 7.791], [-1.487, 0.859, 7.791], [-4.458, 6.005, 7.791], [-8.915, 0.002, 6.629], [-7.43, 2.575, 6.629], [-5.944, 5.148, 6.629], [-7.43, -2.571, 6.629], [-5.944, 0.002, 6.629], [-4.459, 2.575, 6.629], [-2.973, 5.148, 6.629], [-5.944, -5.144, 6.629], [-4.459, -2.571, 6.629], [-2.973, 0.002, 6.629], [-1.488, 2.575, 6.629], [-0.002, 0.002, 6.629], [-7.429, -0.856, 5.5], [-5.944, 1.717, 5.5], [-4.458, 4.29, 5.5], [-5.944, -3.429, 5.5], [-4.458, -0.856, 5.5], [-2.973, 1.717, 5.5], [-8.915, -3.429, 5.5], [-8.915, 1.717, 5.5], [-7.429, 4.29, 5.5], [-1.487, -0.856, 5.5], [-7.429, -6.002, 5.5], [-10.4, -0.856, 5.5], [-11.279, -4.986, 19.56], [-15.473, -1.012, 19.599], [-15.153, -4.97, 19.534], [-14.905, -8.712, 19.588], [-19.103, -4.956, 19.562], [-11.432, -0.977, 19.597], [-9.367, -2.993, 22.485], [-13.566, 0.872, 22.48], [-13.328, -3.002, 22.482], [-13.073, -6.853, 22.527], [-17.285, -2.998, 22.494], [-17.023, -6.84, 22.505], [-11.218, -4.926, 25.327], [-15.427, -1.067, 25.327], [-15.179, -4.926, 25.327], [-14.932, -8.785, 25.327], [-19.14, -4.926, 25.327], [-11.465, -1.067, 25.327], [-9.361, -2.996, 28.101], [-13.57, 0.863, 28.101], [-13.322, -2.996, 28.101], [-13.075, -6.856, 28.101], [-17.284, -2.996, 28.101], [-17.036, -6.856, 28.101]]}, "work_of_adhesion_is_capped": "The calculated work to part is larger than the metal's own work of cohesion, so the work of adhesion is the latter. The work to part is the interface's, and a margin of under about 0.1 J/m² doesn't settle which would break first.", "notes_on_the_results": {"warnings": ["The ceramic's top, from which the height is taken, is at its highest Al, and 0.24 Å above the bare face's. Of the atoms in its outer 1 Å, 3 of 12 Al have risen by 0.12 to 0.27 Å and 1 of 12 Al has sunk by 0.12 Å. The rest have kept their heights within 0.1 Å."]}, "run_times": ["search of a film's placings with PET-MAD (120 atoms): 35 s on 16 vCPUs (AMD EPYC).", "r²SCAN+rVV10 relaxation of a slab, 5 runs (24 to 120 atoms): 31 to 329 s each on 16 vCPUs (AMD EPYC, Intel Xeon)."]}